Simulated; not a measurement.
{"formula": "C2H10Ce2F10N2", "space_group": "C2/c", "property": "pair of antisites", "of": {"defect": "F and N on each other's sites", "charge": 0}, "method": {"name": "r²SCAN+rVV10 supercell, relaxed in a fixed cell", "program": "dft", "known_error": "It wasn't checked against measurement; in our tests larger cells changed it by up to 0.52 eV, and may change it by more where the two atoms aren't neighbours or leave their sites."}, "notes": ["Only the neutral defect was calculated, though in a crystal with a gap a charged one may cost less.", "An element's sites are numbered in the order in which the structure lists them.", "The remaining notes are on the crystal's structure and ground state.", "The gap in r²SCAN+rVV10 is typically 20 to 30% too narrow, by our tests."], "structure": {"cell": {"a": 15.71, "b": 7.046, "c": 8.674, "beta": 90.84}, "sites": [["N", "8f", 0.0449, 0.2456, 0.4878], ["H", "8f", -0.001, 0.3086, 0.4173], ["H", "8f", 0.0437, 0.1109, 0.8726], ["H", "8f", 0.0626, 0.0159, 0.6363], ["H", "8f", 0.0632, 0.3439, 0.5695], ["H", "8f", 0.0978, 0.2152, 0.4234], ["Ce", "8f", 0.2202, 0.4076, 0.1707], ["C", "8f", 0.012, 0.0715, 0.5615], ["F", "8f", 0.0805, 0.4279, 0.1709], ["F", "8f", 0.1692, 0.1138, 0.2924], ["F", "8f", 0.1752, 0.1798, 0.9997], ["F", "8f", 0.1795, 0.2729, 0.7068], ["F", "8f", 0.1975, 0.4515, 0.4299]], "relaxed_in": "r²SCAN+rVV10", "starting_structure": "a measured one from the Crystallography Open Database"}, "values": {"energy_to_exchange_two_nearby_atoms_eV": null}, "ground_state": {"method": "r²SCAN+rVV10", "program": "dft", "energy_above_hull_meV_per_atom": 97, "magnetic_order": "none"}, "notes_on_the_results": {"notes": ["Its energy isn't settled. Of the 36 atoms over 5.0 Å away, it moves 1 by more than the 0.5 Å that is allowed. The largest such move is F's 0.51 Å, so the supercell may be too small for it, or the crystal unstable. In a supercell of 104 atoms that repeats every 8.6 Å, the calculation gave 4.43 eV for the exchange of F4–N (2.83 Å). That is after 0.14 eV was taken off, by an estimate, for electrons or holes that crowd the bands. A lone swap's energy in this crystal may be very different, so nothing here counts as a value. A learned potential (PET-OMat) gave DFT its first guess."]}, "run_times": {"this_property": ["The learned potential PET-OMat, relaxations of a supercell with an antisite pair (104 atoms, 8 defect positions): 6.0 min on 16 vCPUs (AMD EPYC).", "r²SCAN+rVV10 relaxation in a fixed cell, 6 runs (104 atoms, 8 k-points): from 44 s (9 steps) to 2.7 min (spin-polarised, 9 steps) on 16 vCPUs (AMD EPYC), summing to 10 min.", "r²SCAN+rVV10 single point, 9 runs: from 8 s (52 atoms, 16 k-points) to 95 s (104 atoms, 18 k-points, spin-polarised) on 16 vCPUs (AMD EPYC), summing to 6.9 min.", "Together these used 6.1 vCPU-hours.", "Its runs, timed or not, include those on the perfect crystal."]}}